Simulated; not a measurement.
{"material": "Fm-3m ThSe(100) on P6₃/mmc Hf(10-11)", "family": "joints between two conductors", "design": {"substrate": "Hf", "film": "ThSe", "fit": 1}, "method": "One abrupt interface between two stoichiometric slabs in vacuum, at 0 K, with the film strained to the substrate. Indices are on the axes of each space group's standard setting. Each crystal was relaxed beforehand in r²SCAN+rVV10 in VASP. The learned potential PET-MAD ranked its faces and endings, and with D3 chose the arrangement, and but for magnetic metals and some other magnets set the film's thinning and inner displacements and each slab's far face, which DFT holds as they are. r²SCAN+rVV10 in our DFT code (PAW, 480 eV, dipole correction) relaxed up to 6 Å on each side of the interface, and the same atoms of each slab alone, for up to three pairs of endings. The values are those of the pair with the highest work of separation less the cost of its two cuts, which is the potential's less what the bare slabs gain in DFT.", "check_against_measurements": {"summary": "The works were compared with published values for 30 pairs. The 6 pairs of solid elements, whose values rest on estimated surface energies, were 0.27 J/m² off (root mean square), but the 24 of a metal on a carbide, nitride or boride, mostly measured as liquid drops and then raised by 28% (the median by which the solid metals' calculated surface energies exceed their liquids' measured surface tensions), were 1.3 J/m² too high on average, and their differences hardly beat predicting none (1.15 against 1.26 J/m²). The work functions of 41 faces, nearly all of elements, were 0.31 eV off, and 0.11 eV too low on average. Works between other compounds, and the distance, are unchecked. About a fifth of the library was added after this comparison: most of its magnets, ordered alloys and semimetals, every crystal of over 24 atoms, and those with Pr, Nd or a noble gas.", "properties": {"work of separation": {"bar": "missed, with an error in a change of 1.18 J/m², against a bar of 0.45 and 1.44 for predicting no change", "least_change_taken_as_resolved": "1.45 J/m²"}, "contact potential": {"bar": "missed, with an error in a change of 0.41 eV, against a bar of 0.30 and 0.82 for predicting no change", "least_change_taken_as_resolved": "0.45 eV"}}}, "warnings": ["Nothing tests how far the two crystals would react in time, or whether this interface could be grown. Other faces, endings or oxygen contents can give very different values."], "substrate": {"formula": "Hf", "space_group": "P6_3/mmc", "lattice_lengths_A": [3.183, 3.183, 5.022], "face": "(10-11)", "cells_in_the_ending": 1, "outer_planes_before_relaxing": "Hf, Hf at 0.4 Å, Hf at 2.4 Å, Hf at 2.8 Å", "bare_work_function_eV": 4.02}, "film": {"formula": "ThSe", "space_group": "Fm-3m", "lattice_lengths_A": [5.926, 5.926, 5.926], "face": "(100)", "cells_in_the_ending": 1, "outer_planes_before_relaxing": "ThSe, ThSe at 3.0 Å", "on_the_relaxed_bare_face": "each element's outermost atom lies at a depth of 0.0 Å for Se and 0.6 Å for Th", "note": "The lattice lengths are the unstrained crystal's, and the bare levels the strained film's.", "bare_work_function_eV": 2.66}, "fit": "3 cells of ThSe(100) on 3 of Hf(10-11), with [001] along [2-1-1-3], in 54.7 Å² and 54 atoms; the film is strained by +4.8% and −0.9% in the plane and −0.5% along its normal", "values": {"work_of_separation_J_per_m2": 2.16, "shortest_distance_across_A": 2.8, "contact_potential_eV": -1.36}, "standard_errors": {}, "definitions": {"work_of_separation_J_per_m2": "The energy to part the interface into two relaxed slabs, with the film still strained.", "shortest_distance_across_A": "The shortest distance between an atom of the substrate and one of the film.", "contact_potential_eV": "The film's work function less the substrate's, on the bare faces that join."}, "search": ["the learned potential PET-MAD, with D3's dispersion, relaxed 32 placings, and has a work of separation of 2.29 J/m² for this one", "Hf ends, before relaxing and in one cell of its face, in Hf, Hf at 0.4 Å, Hf at 2.4 Å, Hf at 2.8 Å", "ThSe ends, before relaxing and in one cell of its face, in ThSe, ThSe at 3.0 Å"], "other_endings": [], "bonding": "shortest distance across 2.80 Å (Se–Hf, the film's atom first); contacts within 1.17 times their covalent radii and 0.7 Å of both atoms' shortest: Se–Hf 12.8 per nm² at 2.80–3.10 Å, Th–Hf 11.0 per nm² at 3.21–3.59 Å", "structure": {"cell_A": [[1.591, 5.729, 0.0], [-9.548, 0.0, 0.0], [0.0, 0.0, 35.84]], "symbols": "Hf Hf Hf Hf Hf Hf Hf Hf Hf Hf Hf Hf Hf Hf Hf Hf Hf Hf Hf Hf Hf Hf Hf Hf Hf Hf Hf Hf Hf Hf Th Se Th Se Th Se Th Se Th Se Th Se Th Se Th Se Th Se Th Se Th Se Th Se", "substrate_atoms": 30, "positions_from_the_learned_potential_A": [[-6.36, 1.16, 7.13], [-6.37, 4.31, 7.49], [-4.77, 2.43, 9.38], [-4.78, 5.52, 9.85], [-6.37, 3.73, 11.87], [-4.77, 1.09, 12.27], [-4.78, 5.03, 14.31], [-6.36, 2.37, 14.76], [-4.71, 0.5, 16.77], [-4.8, 3.63, 17.1], [-3.18, 1.16, 7.13], [-3.19, 4.31, 7.49], [-1.59, 2.43, 9.38], [-1.59, 5.52, 9.85], [-3.18, 3.73, 11.87], [-1.59, 1.09, 12.27], [-1.65, 5.01, 14.24], [-3.25, 2.37, 14.68], [-1.6, 0.52, 16.39], [-1.63, 3.55, 17.06], [0.0, 1.16, 7.13], [-0.0, 4.31, 7.49], [-7.95, 2.43, 9.38], [-7.96, 5.52, 9.85], [0.0, 3.73, 11.87], [-7.96, 1.09, 12.27], [-7.89, 5.04, 14.26], [0.03, 2.45, 14.69], [-8.02, 0.63, 16.74], [-8.03, 3.71, 17.16], [-6.01, 4.93, 28.2], [-6.82, 2.07, 28.71], [-7.05, 2.41, 25.65], [-6.26, 5.28, 25.4], [-6.2, 5.39, 22.33], [-7.09, 2.56, 22.69], [-6.91, 2.06, 19.77], [-6.28, 4.96, 19.27], [-3.89, 1.11, 28.2], [-3.1, 3.98, 28.71], [-3.34, 4.32, 25.65], [-4.14, 1.46, 25.4], [-4.24, 1.39, 22.34], [-3.39, 4.23, 22.75], [-3.22, 4.6, 19.85], [-3.99, 1.72, 19.28], [-0.17, 3.02, 28.2], [-0.98, 0.16, 28.71], [-1.21, 0.5, 25.65], [-0.43, 3.37, 25.4], [-0.45, 3.43, 22.47], [-1.22, 0.56, 22.58], [-1.12, 0.59, 19.52], [-0.27, 3.44, 19.5]], "relaxed_positions_A": [[-6.36, 1.16, 7.13], [-6.37, 4.31, 7.49], [-4.77, 2.43, 9.38], [-4.78, 5.52, 9.85], [-6.37, 3.73, 11.87], [-4.77, 1.09, 12.27], [-4.78, 5.06, 14.3], [-6.37, 2.4, 14.74], [-4.68, 0.56, 16.77], [-4.79, 3.7, 17.07], [-3.18, 1.16, 7.13], [-3.19, 4.31, 7.49], [-1.59, 2.43, 9.38], [-1.59, 5.52, 9.85], [-3.18, 3.73, 11.87], [-1.59, 1.09, 12.27], [-1.64, 5.04, 14.26], [-3.24, 2.39, 14.67], [-1.59, 0.55, 16.39], [-1.63, 3.53, 17.06], [0.0, 1.16, 7.13], [-0.0, 4.31, 7.49], [-7.95, 2.43, 9.38], [-7.96, 5.52, 9.85], [0.0, 3.73, 11.87], [-7.96, 1.09, 12.27], [-7.89, 5.06, 14.28], [0.03, 2.46, 14.67], [-8.06, 0.64, 16.74], [-8.04, 3.7, 17.13], [-5.92, 4.87, 28.22], [-6.72, 2.01, 28.73], [-6.96, 2.35, 25.67], [-6.17, 5.22, 25.42], [-6.15, 5.3, 22.38], [-6.98, 2.46, 22.73], [-6.91, 2.13, 19.8], [-6.23, 4.99, 19.29], [-3.8, 1.05, 28.22], [-3.01, 3.92, 28.73], [-3.24, 4.26, 25.67], [-4.05, 1.4, 25.42], [-4.03, 1.5, 22.4], [-3.25, 4.36, 22.78], [-3.2, 4.58, 19.86], [-4.0, 1.73, 19.32], [-0.08, 2.96, 28.22], [-0.89, 0.1, 28.73], [-1.12, 0.44, 25.67], [-0.34, 3.31, 25.42], [-0.33, 3.36, 22.47], [-1.15, 0.49, 22.64], [-1.04, 0.71, 19.55], [-0.21, 3.56, 19.47]], "largest_force_eV_per_A": 0.042}, "run_times": ["structure search with the learned potential PET-MAD and D3 (54 atoms): 109 s on 16 vCPUs (AMD EPYC).", "r²SCAN+rVV10 relaxation of a slab in our DFT code, 3 runs (24 to 54 atoms): 55 to 349 s each on 16 vCPUs (AMD EPYC).", "r²SCAN+rVV10 single point of a slab in our DFT code, 3 runs (24 to 54 atoms): 35 to 159 s each on 16 vCPUs (AMD EPYC)."]}